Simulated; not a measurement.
{"formula": "C18H19NO2", "space_group": "P-1", "property": "effective masses", "method": {"name": "r²SCAN+rVV10 without spin–orbit coupling or phonons, as the bare bands' conductivity masses, averaged over each edge's carriers at 300 K", "program": "The DFT code and BoltzTraP2 26.3.1"}, "notes": ["A carrier's mass is the harmonic mean over directions.", "The distance to the next band is the least at one k-point, among the states within 0.1 eV of the edge.", "A density-of-states mass gives the effective density of states at 300 K, and can lie under the conductivity mass where a band isn't parabolic.", "Values are capped at 50 mₑ. A heavier mass is only rough, and the interpolation's noise can make it far too light.", "Coordinates of k are in the reciprocal axes of the conventional cell.", "The remaining notes are on the crystal's structure and ground state.", "In a crystal of molecules, the gap in r²SCAN+rVV10 was typically 35 to 45% narrower than by G₀W₀ in our tests."], "structure": {"cell": {"a": 7.811, "b": 8.568, "c": 11.408, "alpha": 74.74, "beta": 77.29, "gamma": 89.54}, "sites": [["C", "2i", 0.0317, 0.2827, 0.1137], ["C", "2i", 0.0206, 0.7433, 0.4874], ["C", "2i", 0.04, 0.1176, 0.1235], ["C", "2i", 0.0998, 0.6235, 0.562], ["C", "2i", 0.1125, 0.9832, 0.8302], ["C", "2i", 0.1132, 0.8902, 0.4231], ["C", "2i", 0.1286, 0.6528, 0.8496], ["C", "2i", 0.1959, 0.71, 0.1412], ["C", "2i", 0.2696, 0.6509, 0.575], ["C", "2i", 0.2725, 0.919, 0.7934], ["C", "2i", 0.2814, 0.7536, 0.8019], ["C", "2i", 0.2839, 0.9166, 0.4335], ["C", "2i", 0.3534, 0.516, 0.6496], ["C", "2i", 0.3623, 0.798, 0.5099], ["C", "2i", 0.375, 0.6377, 0.1399], ["C", "2i", 0.3752, 0.5395, 0.2725], ["C", "2i", 0.4569, 0.6895, 0.7666], ["C", "2i", 0.4784, 0.2298, 0.9101], ["H", "2i", 0.0314, 0.5075, 0.6117], ["H", "2i", 0.0527, 0.9844, 0.3644], ["H", "2i", 0.112, 0.2776, 0.5221], ["H", "2i", 0.1071, 0.1121, 0.8214], ["H", "2i", 0.0903, 0.6158, 0.1686], ["H", "2i", 0.1509, 0.3603, 0.0791], ["H", "2i", 0.1353, 0.5238, 0.8589], ["H", "2i", 0.1657, 0.0678, 0.0959], ["H", "2i", 0.17, 0.7827, 0.2084], ["H", "2i", 0.1906, 0.788, 0.0497], ["H", "2i", 0.2612, 0.4536, 0.3084], ["H", "2i", 0.3546, 0.0304, 0.3806], ["H", "2i", 0.3505, 0.2778, 0.9009], ["H", "2i", 0.3912, 0.9968, 0.7565], ["H", "2i", 0.3702, 0.6202, 0.3326], ["H", "2i", 0.393, 0.5549, 0.0798], ["H", "2i", 0.4711, 0.171, 1.0085], ["H", "2i", 0.4969, 0.8172, 0.5158], ["H", "2i", 0.5029, 0.1384, 0.858], ["O", "2i", 0.3333, 0.3765, 0.6457], ["O", "2i", 0.4128, 0.2553, 0.212], ["N", "2i", 0.4689, 0.556, 0.7171]], "relaxed_in": "r²SCAN+rVV10", "starting_structure": "a measured one from the Crystallography Open Database"}, "values": {"electron_mass_mₑ": 14, "electron_masses_by_direction_mₑ": {"at 16° from [111]": 8.6, "at 25° from [10−1]": 15, "at 14° from [01−1]": 30}, "electron_density_of_states_mass_mₑ": 7.7, "effective_density_of_conduction_states_at_300_K_per_cm3": 5.4e+20, "conduction_bottom_at": "zone-boundary point k = (0.5, 0, 0)", "distance_to_the_next_conduction_band_eV": 0.0, "hole_mass_mₑ": 23, "hole_masses_by_direction_mₑ": {"at 4° from [1−10]": 12, "along c": 22, "at 21° from [110]": "over 50"}, "hole_density_of_states_mass_mₑ": 12, "effective_density_of_valence_states_at_300_K_per_cm3": 1.1e+21, "valence_top_at": "zone-boundary point k = (0.5, 0, 0)", "distance_to_the_next_valence_band_eV": 0.09}, "ground_state": {"method": "r²SCAN+rVV10", "program": "dft", "energy_above_hull_meV_per_atom": 152, "magnetic_order": "none"}, "notes_on_the_results": {"notes": ["Holes, whose edge lies at the zone-boundary point k = (0.5, 0, 0): 12.4 mₑ at 4° from [1−10], 22.0 along c and 190 at 21° from [110], with a harmonic mean of 22.9. Their density-of-states mass, with all bands and valleys, is 12.2 mₑ. At the edge's own wavevector, the next band lies 0.21 eV lower. Among the states within 0.1 eV of the edge, that vertical distance falls to about 0.09 eV.", "The remaining notes are on the crystal's structure and ground state.", "Its volume ends 6% smaller than in the measured structure from which it began. The calculation leaves out thermal and zero-point expansion."], "on_the_method": {"known_error": "We have no test on crystals of molecules or on bands as narrow as its electrons' and holes', whose masses depend strongly on the functional, and whose real carriers often hop as small polarons."}}, "run_times": {"this_property": ["r²SCAN+rVV10 single point with band energies, 5 runs (80 atoms, 18 k-points): from 12 s (bands at 1 k-point) to 2.8 min (bands at 320 k-points) on 16 vCPUs (Intel Xeon), summing to 6.7 min.", "BoltzTraP2, band interpolation and Boltzmann transport (80 atoms, 8 bands, 261 irreducible k-points): 3 s on 4 vCPUs (AMD EPYC).", "Together these used 1.8 vCPU-hours."]}}